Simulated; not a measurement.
{"series": "Capture at the (+1/0) level of defects on a site of Al in α-Al₂O₃", "what_changes": "the atom that is put in", "about": "These values are gathered from the members' own records, and the series may have further members that aren't given here. A pair of members is compared in the methods that have both. The methods disagree on it if two put it in opposite orders, each by more than any stated margin, and it's otherwise too close to tell if one is within that margin. Signs are counted likewise. A percentage is null where the mean size is within the margin. Agreement between methods doesn't show that they're right.", "quantities": [{"quantity": "the level above the valence band, in eV", "methods_and_checks": ["DFT, in supercells of 120 to 224 sites, with the screened hybrid HSE06, r²SCAN with 1/ε∞ of exact exchange (DD-r²SCAN), the middle-range hybrid HISS and plain r²SCAN. Each has its own band edges and its own curves, along the line between the two charges' minima. A small v is a vacancy. HSE06's levels passed their lab check, missing 55 measured ones, mostly in Si, Ge and GaN, by 0.13 eV on average (10% of the gap), while HISS's and r²SCAN's failed it. HSE06's differences within a host missed by 0.14 eV, nearly their own mean size, its only three in oxides were about 0.4 eV too shallow, and no gate oxide or silicon nitride was checked."], "members": [{"member": "Li_Al", "DD-r²SCAN": 1.85, "HISS": 1.29}, {"member": "Be_Al", "note": "Its own record has further notes.", "DD-r²SCAN": 1.9, "r²SCAN": 0.21}, {"member": "C_Al", "DD-r²SCAN": 5.69, "HISS": 5.34, "r²SCAN": 3.79}, {"member": "Na_Al", "note": "Its own record has further notes.", "DD-r²SCAN": 1.79, "HISS": 1.25}, {"member": "Mg_Al", "note": "Its own record has further notes.", "DD-r²SCAN": 1.3}, {"member": "Si_Al", "note": "0 is never the stable charge.", "DD-r²SCAN": 8.7, "HISS": 8.39, "r²SCAN": 6.76}, {"member": "P_Al", "note": "+1 is never the stable charge.", "DD-r²SCAN": 5.55, "HISS": 5.06, "r²SCAN": 3.68}, {"member": "Ca_Al", "note": "Its own record has further notes.", "DD-r²SCAN": 1.6, "r²SCAN": 0.08}, {"member": "Sc_Al", "HISS": 0.59}, {"member": "V_Al", "DD-r²SCAN": 3.23, "HISS": 2.87, "r²SCAN": 2.24}, {"member": "Cr_Al", "HISS": 1.67, "r²SCAN": 1.1}, {"member": "Mn_Al", "note": "Its own record has further notes.", "DD-r²SCAN": 3.22, "HISS": 2.87, "r²SCAN": 2.48}, {"member": "Co_Al", "note": "Its own record has further notes.", "DD-r²SCAN": 1.77}, {"member": "Ni_Al", "note": "Its own record has further notes.", "DD-r²SCAN": 1.9, "HISS": 1.69, "r²SCAN": 1.27}, {"member": "Cu_Al", "DD-r²SCAN": 1.06, "r²SCAN": 0.18}, {"member": "Zn_Al", "note": "Its own record has further notes."}, {"member": "Ga_Al", "DD-r²SCAN": 1.16}, {"member": "Ge_Al", "note": "0 is never the stable charge.", "DD-r²SCAN": 7.22, "HISS": 6.79, "r²SCAN": 5.09}, {"member": "As_Al", "note": "+1 is never the stable charge.", "DD-r²SCAN": 4.57, "HISS": 4.06, "r²SCAN": 2.66}, {"member": "Y_Al", "note": "It's outside the gap in r²SCAN.", "DD-r²SCAN": 1.43, "HISS": 0.88, "r²SCAN": -0.07}, {"member": "Zr_Al", "note": "Its own record has further notes.", "DD-r²SCAN": 7.12, "HISS": 6.72, "r²SCAN": 5.41}, {"member": "Nb_Al", "DD-r²SCAN": 5.61, "HISS": 5.25, "r²SCAN": 3.99}, {"member": "Mo_Al", "DD-r²SCAN": 4.23, "HISS": 3.9, "r²SCAN": 2.74}, {"member": "Tc_Al", "DD-r²SCAN": 4.99, "HISS": 4.43, "r²SCAN": 3.4}, {"member": "Ru_Al", "DD-r²SCAN": 3.64, "HISS": 3.12}, {"member": "Rh_Al", "DD-r²SCAN": 2.43, "r²SCAN": 1.1}, {"member": "Pd_Al", "DD-r²SCAN": 3.65, "HISS": 3.29, "r²SCAN": 2.34}, {"member": "Ag_Al", "DD-r²SCAN": 2.0, "HISS": 1.67, "r²SCAN": 0.92}, {"member": "Cd_Al", "note": "Its own record has further notes.", "DD-r²SCAN": 1.61, "HISS": 1.17}, {"member": "In_Al", "note": "It's outside the gap in r²SCAN.", "DD-r²SCAN": 1.19, "HISS": 0.66}, {"member": "Sn_Al", "note": "0 is never the stable charge.", "DD-r²SCAN": 7.19, "HISS": 6.82, "r²SCAN": 5.13}, {"member": "Sb_Al", "note": "+1 is never the stable charge.", "DD-r²SCAN": 5.26, "HISS": 4.77, "r²SCAN": 3.32}, {"member": "La_Al", "note": "Its own record has further notes.", "HISS": 1.21}, {"member": "Hf_Al", "DD-r²SCAN": 7.79, "HISS": 7.44, "r²SCAN": 5.95}, {"member": "Ta_Al", "DD-r²SCAN": 6.47, "HISS": 6.14, "r²SCAN": 4.76}, {"member": "W_Al", "note": "Its own record has further notes. ", "DD-r²SCAN": 5.18, "HISS": 4.87, "r²SCAN": 3.57}, {"member": "Re_Al", "DD-r²SCAN": 5.8, "HISS": 5.34, "r²SCAN": 4.07}, {"member": "Os_Al", "DD-r²SCAN": 4.5, "HISS": 4.06, "r²SCAN": 2.85}, {"member": "Ir_Al", "DD-r²SCAN": 3.3, "HISS": 2.89, "r²SCAN": 1.77}, {"member": "Pt_Al", "DD-r²SCAN": 4.93, "HISS": 4.62, "r²SCAN": 3.37}, {"member": "Au_Al", "DD-r²SCAN": 3.23, "HISS": 2.94, "r²SCAN": 1.84}, {"member": "Hg_Al", "DD-r²SCAN": 2.45, "HISS": 1.99, "r²SCAN": 1.04}, {"member": "Pb_Al", "DD-r²SCAN": 5.23, "HISS": 4.88, "r²SCAN": 3.29}, {"member": "Bi_Al", "DD-r²SCAN": 3.8, "HISS": 3.33, "r²SCAN": 2.06}]}, {"quantity": "the mean of the two charges' relaxation energies, in eV", "methods_and_checks": ["DFT, in supercells of 120 to 224 sites, with the screened hybrid HSE06, r²SCAN with 1/ε∞ of exact exchange (DD-r²SCAN), the middle-range hybrid HISS and plain r²SCAN. Each has its own band edges and its own curves, along the line between the two charges' minima. A small v is a vacancy. These missed their lab check: 20 in HSE06, mostly in GaN, were too large by 0.17 eV on average (53% of their mean), as an offset and not a factor, though changes within a host were good to 28%."], "members": [{"member": "Li_Al", "note": "HSE06's and r²SCAN's rest on an extended curve."}, {"member": "Be_Al", "note": "Its own record has further notes. HSE06's and r²SCAN's rest on an extended curve.", "DD-r²SCAN": 1.57}, {"member": "C_Al", "HISS": 2.12, "r²SCAN": 1.95}, {"member": "Na_Al", "note": "Its own record has further notes. HSE06's and r²SCAN's rest on an extended curve.", "r²SCAN": 0.59}, {"member": "Mg_Al", "note": "Its own record has further notes. HSE06's, DD-r²SCAN's and HISS's rest on an extended curve."}, {"member": "Si_Al", "note": "0 is never the stable charge. HSE06's, DD-r²SCAN's, HISS's and r²SCAN's rest on an extended curve.", "DD-r²SCAN": 3.07, "HISS": 3.08, "r²SCAN": 2.45}, {"member": "P_Al", "note": "+1 is never the stable charge.", "DD-r²SCAN": 1.9, "HISS": 1.9}, {"member": "Ca_Al", "note": "Its own record has further notes. HSE06's and r²SCAN's rest on an extended curve.", "DD-r²SCAN": 1.67, "r²SCAN": 0.6}, {"member": "Sc_Al", "note": "HSE06's, DD-r²SCAN's and HISS's rest on an extended curve.", "HISS": 1.79}, {"member": "V_Al", "HISS": 1.32, "r²SCAN": 1.15}, {"member": "Cr_Al", "DD-r²SCAN": 1.21, "HISS": 1.21}, {"member": "Mn_Al", "note": "Its own record has further notes.", "DD-r²SCAN": 1.54, "r²SCAN": 1.37}, {"member": "Co_Al", "note": "Its own record has further notes.", "DD-r²SCAN": 0.94, "HISS": 0.96, "r²SCAN": 0.84}, {"member": "Ni_Al", "note": "Its own record has further notes.", "HISS": 1.29, "r²SCAN": 1.04}, {"member": "Cu_Al", "note": "HSE06's and r²SCAN's rest on an extended curve.", "DD-r²SCAN": 1.36, "HISS": 1.0}, {"member": "Zn_Al", "note": "Its own record has further notes.", "r²SCAN": 0.59}, {"member": "Ga_Al", "note": "HSE06's, DD-r²SCAN's and HISS's rest on an extended curve."}, {"member": "Ge_Al", "note": "0 is never the stable charge. r²SCAN's rests on an extended curve.", "DD-r²SCAN": 2.25, "HISS": 2.25, "r²SCAN": 1.99}, {"member": "As_Al", "note": "+1 is never the stable charge."}, {"member": "Y_Al", "note": "HSE06's, HISS's and r²SCAN's rest on an extended curve.", "DD-r²SCAN": 1.68, "r²SCAN": 0.48}, {"member": "Zr_Al", "note": "Its own record has further notes."}, {"member": "Nb_Al", "DD-r²SCAN": 1.25, "r²SCAN": 1.15}, {"member": "Mo_Al", "DD-r²SCAN": 1.17, "HISS": 1.17, "r²SCAN": 1.06}, {"member": "Tc_Al", "r²SCAN": 1.02}, {"member": "Ru_Al", "DD-r²SCAN": 1.08, "r²SCAN": 0.96}, {"member": "Rh_Al", "DD-r²SCAN": 1.0, "r²SCAN": 0.88}, {"member": "Pd_Al", "DD-r²SCAN": 1.46, "HISS": 1.48}, {"member": "Ag_Al", "DD-r²SCAN": 1.18, "HISS": 1.21, "r²SCAN": 0.92}, {"member": "Cd_Al", "note": "Its own record has further notes.", "r²SCAN": 0.67}, {"member": "In_Al", "note": "HSE06's, DD-r²SCAN's, HISS's and r²SCAN's rest on an extended curve.", "DD-r²SCAN": 1.46, "HISS": 1.43}, {"member": "Sn_Al", "note": "0 is never the stable charge.", "DD-r²SCAN": 1.97, "HISS": 1.99}, {"member": "Sb_Al", "note": "+1 is never the stable charge.", "DD-r²SCAN": 1.61, "r²SCAN": 1.44}, {"member": "La_Al", "note": "Its own record has further notes. r²SCAN's rests on an extended curve.", "HISS": 1.61, "r²SCAN": 0.66}, {"member": "Hf_Al", "DD-r²SCAN": 1.16, "HISS": 1.16}, {"member": "Ta_Al", "r²SCAN": 1.16}, {"member": "W_Al", "note": "Its own record has further notes. ", "DD-r²SCAN": 1.16, "HISS": 1.19, "r²SCAN": 1.08}, {"member": "Re_Al", "r²SCAN": 1.06}, {"member": "Os_Al", "DD-r²SCAN": 1.1, "HISS": 1.11}, {"member": "Ir_Al", "r²SCAN": 0.95}, {"member": "Pt_Al", "DD-r²SCAN": 1.75, "HISS": 1.77, "r²SCAN": 1.54}, {"member": "Au_Al", "HISS": 1.54}, {"member": "Hg_Al", "DD-r²SCAN": 1.1, "r²SCAN": 0.88}, {"member": "Pb_Al", "HISS": 1.67, "r²SCAN": 1.43}, {"member": "Bi_Al", "DD-r²SCAN": 1.29, "r²SCAN": 1.1}]}, {"quantity": "the classical barrier to capturing an electron, in eV, where the level is in the gap and the curves give one under 2.5", "methods_and_checks": ["DFT, in supercells of 120 to 224 sites, with the screened hybrid HSE06, r²SCAN with 1/ε∞ of exact exchange (DD-r²SCAN), the middle-range hybrid HISS and plain r²SCAN. Each has its own band edges and its own curves, along the line between the two charges' minima. A small v is a vacancy. These missed their lab check: half of 16 in HSE06 were 0.12 to 2.3 eV where the measured activation energy is under 0.09, so a high one doesn't show that the real capture is slow."], "members": [{"member": "Li_Al", "note": "HSE06's is over 2.5."}, {"member": "Be_Al", "note": "Its own record has further notes. HSE06's is over 2.5. In HSE06 the carrier moves to other atoms on the way to the conduction band, and the curves follow it."}, {"member": "C_Al"}, {"member": "Na_Al", "note": "Its own record has further notes. HSE06's is not found, as the level stops moving. In HSE06 the carrier moves to other atoms on the way to the conduction band, and the curves follow it."}, {"member": "Mg_Al", "note": "Its own record has further notes. HSE06's is over 2.5."}, {"member": "Si_Al", "note": "0 is never the stable charge. HSE06's, DD-r²SCAN's, HISS's and r²SCAN's rest on an extended curve."}, {"member": "P_Al", "note": "+1 is never the stable charge. DD-r²SCAN's rests on an extended curve."}, {"member": "Ca_Al", "note": "Its own record has further notes. HSE06's is over 2.5."}, {"member": "Sc_Al", "note": "HSE06's is over 2.5."}, {"member": "V_Al", "note": "HSE06's is over 2.5."}, {"member": "Cr_Al", "note": "HSE06's is over 2.5."}, {"member": "Mn_Al", "note": "Its own record has further notes. HSE06's is over 2.5. r²SCAN's rests on an extended curve."}, {"member": "Co_Al", "note": "Its own record has further notes. HSE06's is over 2.5."}, {"member": "Ni_Al", "note": "Its own record has further notes. HSE06's is over 2.5."}, {"member": "Cu_Al", "note": "HSE06's is over 2.5."}, {"member": "Zn_Al", "note": "Its own record has further notes. HSE06's is over 2.5."}, {"member": "Ga_Al", "note": "HSE06's is over 2.5."}, {"member": "Ge_Al", "note": "0 is never the stable charge. HSE06's, DD-r²SCAN's, HISS's and r²SCAN's rest on an extended curve.", "DD-r²SCAN": 0.07, "HISS": 0.02, "r²SCAN": 0.0}, {"member": "As_Al", "note": "+1 is never the stable charge. DD-r²SCAN's rests on an extended curve."}, {"member": "Y_Al", "note": "HSE06's is over 2.5."}, {"member": "Zr_Al", "note": "Its own record has further notes. HSE06's, DD-r²SCAN's and HISS's rest on an extended curve."}, {"member": "Nb_Al"}, {"member": "Mo_Al", "note": "HSE06's is over 2.5."}, {"member": "Tc_Al", "note": "HSE06's and r²SCAN's rest on an extended curve."}, {"member": "Ru_Al", "note": "HSE06's is over 2.5."}, {"member": "Rh_Al", "note": "HSE06's is over 2.5."}, {"member": "Pd_Al", "note": "HSE06's is over 2.5."}, {"member": "Ag_Al", "note": "HSE06's is over 2.5."}, {"member": "Cd_Al", "note": "Its own record has further notes. HSE06's is over 2.5."}, {"member": "In_Al", "note": "HSE06's is over 2.5."}, {"member": "Sn_Al", "note": "0 is never the stable charge. HSE06's, DD-r²SCAN's, HISS's and r²SCAN's rest on an extended curve.", "HISS": 0.05, "r²SCAN": 0.02}, {"member": "Sb_Al", "note": "+1 is never the stable charge. HSE06's rests on an extended curve."}, {"member": "La_Al", "note": "Its own record has further notes. HSE06's is over 2.5."}, {"member": "Hf_Al", "note": "HSE06's, DD-r²SCAN's and r²SCAN's rest on an extended curve.", "r²SCAN": 0.0}, {"member": "Ta_Al", "note": "r²SCAN's rests on an extended curve."}, {"member": "W_Al", "note": "Its own record has further notes. "}, {"member": "Re_Al", "note": "HSE06's, DD-r²SCAN's, HISS's and r²SCAN's rest on an extended curve."}, {"member": "Os_Al", "note": "HSE06's is over 2.5."}, {"member": "Ir_Al", "note": "HSE06's is over 2.5."}, {"member": "Pt_Al", "note": "HSE06's, DD-r²SCAN's, HISS's and r²SCAN's rest on an extended curve."}, {"member": "Au_Al", "note": "HSE06's is over 2.5."}, {"member": "Hg_Al", "note": "HSE06's is over 2.5."}, {"member": "Pb_Al"}, {"member": "Bi_Al", "note": "HSE06's is over 2.5."}]}, {"quantity": "the classical barrier to capturing a hole, in eV, where the level is in the gap and the curves give one under 2.5", "methods_and_checks": ["DFT, in supercells of 120 to 224 sites, with the screened hybrid HSE06, r²SCAN with 1/ε∞ of exact exchange (DD-r²SCAN), the middle-range hybrid HISS and plain r²SCAN. Each has its own band edges and its own curves, along the line between the two charges' minima. A small v is a vacancy. These missed their lab check: half of 16 in HSE06 were 0.12 to 2.3 eV where the measured activation energy is under 0.09, so a high one doesn't show that the real capture is slow."], "members": [{"member": "Li_Al", "note": "HSE06's, DD-r²SCAN's and r²SCAN's rest on an extended curve.", "DD-r²SCAN": 0.02, "HISS": 0.01}, {"member": "Be_Al", "note": "Its own record has further notes. HSE06's, DD-r²SCAN's and r²SCAN's rest on an extended curve.", "DD-r²SCAN": 0.03, "HISS": 0.01}, {"member": "C_Al"}, {"member": "Na_Al", "note": "Its own record has further notes. HSE06's and DD-r²SCAN's rest on an extended curve.", "DD-r²SCAN": 0.02, "HISS": 0.01, "r²SCAN": 0.06}, {"member": "Mg_Al", "note": "Its own record has further notes. HSE06's and DD-r²SCAN's rest on an extended curve.", "DD-r²SCAN": 0.02}, {"member": "Si_Al", "note": "0 is never the stable charge. HSE06's is over 2.5."}, {"member": "P_Al", "note": "+1 is never the stable charge."}, {"member": "Ca_Al", "note": "Its own record has further notes. HSE06's, DD-r²SCAN's, HISS's and r²SCAN's rest on an extended curve.", "DD-r²SCAN": 0.01, "HISS": 0.04}, {"member": "Sc_Al", "note": "HSE06's, DD-r²SCAN's and HISS's rest on an extended curve.", "DD-r²SCAN": 0.04}, {"member": "V_Al", "note": "HSE06's, DD-r²SCAN's, HISS's and r²SCAN's rest on an extended curve."}, {"member": "Cr_Al", "note": "r²SCAN's rests on an extended curve.", "HISS": 0.05, "r²SCAN": 0.0}, {"member": "Mn_Al", "note": "Its own record has further notes."}, {"member": "Co_Al", "note": "Its own record has further notes.", "HISS": 0.04, "r²SCAN": 0.0}, {"member": "Ni_Al", "note": "Its own record has further notes.", "DD-r²SCAN": 0.09, "HISS": 0.04, "r²SCAN": 0.02}, {"member": "Cu_Al", "note": "HISS's and r²SCAN's rest on an extended curve.", "DD-r²SCAN": 0.0, "HISS": 0.06}, {"member": "Zn_Al", "note": "Its own record has further notes.", "r²SCAN": 0.05}, {"member": "Ga_Al", "note": "HSE06's and DD-r²SCAN's rest on an extended curve.", "DD-r²SCAN": 0.03}, {"member": "Ge_Al", "note": "0 is never the stable charge. HSE06's is over 2.5."}, {"member": "As_Al", "note": "+1 is never the stable charge."}, {"member": "Y_Al", "note": "HSE06's, DD-r²SCAN's and HISS's rest on an extended curve.", "DD-r²SCAN": 0.01}, {"member": "Zr_Al", "note": "Its own record has further notes. HSE06's is over 2.5."}, {"member": "Nb_Al", "note": "HSE06's is over 2.5. r²SCAN's rests on an extended curve."}, {"member": "Mo_Al"}, {"member": "Tc_Al"}, {"member": "Ru_Al", "note": "HSE06's, DD-r²SCAN's, HISS's and r²SCAN's rest on an extended curve."}, {"member": "Rh_Al", "note": "r²SCAN's rests on an extended curve.", "r²SCAN": 0.02}, {"member": "Pd_Al"}, {"member": "Ag_Al", "note": "HSE06's, DD-r²SCAN's, HISS's and r²SCAN's rest on an extended curve.", "HISS": 0.08, "r²SCAN": 0.0}, {"member": "Cd_Al", "note": "Its own record has further notes.", "HISS": 0.02, "r²SCAN": 0.01}, {"member": "In_Al", "note": "HSE06's, DD-r²SCAN's and HISS's rest on an extended curve.", "DD-r²SCAN": 0.0, "HISS": 0.09}, {"member": "Sn_Al", "note": "0 is never the stable charge. HSE06's is over 2.5."}, {"member": "Sb_Al", "note": "+1 is never the stable charge."}, {"member": "La_Al", "note": "Its own record has further notes. HSE06's, DD-r²SCAN's, HISS's and r²SCAN's rest on an extended curve.", "DD-r²SCAN": 0.02, "HISS": 0.01, "r²SCAN": 0.04}, {"member": "Hf_Al", "note": "HSE06's is over 2.5."}, {"member": "Ta_Al", "note": "HSE06's is over 2.5."}, {"member": "W_Al", "note": "Its own record has further notes. "}, {"member": "Re_Al", "note": "HSE06's is over 2.5."}, {"member": "Os_Al", "note": "HSE06's, HISS's and r²SCAN's rest on an extended curve."}, {"member": "Ir_Al"}, {"member": "Pt_Al"}, {"member": "Au_Al", "note": "HSE06's, DD-r²SCAN's, HISS's and r²SCAN's rest on an extended curve."}, {"member": "Hg_Al", "note": "r²SCAN's rests on an extended curve.", "r²SCAN": 0.01}, {"member": "Pb_Al"}, {"member": "Bi_Al"}]}]}